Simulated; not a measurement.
{"formula": "Li2SnSe3", "space_group": "Cc", "property": "surface energy and band edges", "of": {"face": "(1 1 1)", "terminations": ["half a plane of Se, with Li at 0.52 Å beneath it as cut", "half a plane of Se, with Li at 0.65 Å and Li at 0.83 Å beneath it as cut"]}, "method": {"name": "r²SCAN+rVV10 on a slab", "program": "dft"}, "notes": ["The cut leaves half of one plane on each side, and a face that ends in a whole plane can have very different values.", "The cut breaks 9.1 Li–Se (2.49 to 2.67 Å) and 1.3 Sn–Se (2.62 Å) bonds per nm², for the two new faces together.", "The slab's two sides differ, so its energy and stress are their means, and any pair of numbers is in the order of the terminations.", "The slab is bare and stoichiometric. A learned potential (PET-OMat) chose its cut.", "The values leave out spin–orbit coupling.", "The remaining notes are on the crystal's structure and ground state.", "The gap in r²SCAN+rVV10 is typically 20 to 30% too narrow, by our tests."], "caution": "Some of these results are doubtful; see the notes after them.", "structure": {"cell": {"a": 12.522, "b": 7.21, "c": 7.826, "beta": 120.98}, "sites": [["Li", "4a", 0, 0.0658, 0], ["Li", "4a", 0.1739, 0.4123, 0.5264], ["Sn", "4a", 0.3172, 0.0852, -0.0068], ["Se", "4a", 0.1235, 0.0972, 0.3746], ["Se", "4a", 0.2921, 0.4174, 0.897], ["Se", "4a", 0.4575, 0.0797, 0.3828]], "relaxed_in": "r²SCAN+rVV10", "starting_structure": "a measured one from the Crystallography Open Database", "slab": {"atoms": 60, "thickness_A": 19.7, "surface_cell": {"a": 7.22, "b": 10.64, "gamma": 89.4}}}, "values": {"mean_surface_energy_J_per_m2": null, "ionisation_energy_eV": null, "electron_affinity_eV": null}, "ground_state": {"method": "r²SCAN+rVV10", "program": "dft", "energy_above_hull_meV_per_atom": 0, "magnetic_order": "none"}, "notes_on_the_results": {"notes": ["As cut, the slab has an electric field inside, from a polar cut or from charge that passes between its sides, and it wasn't relaxed. Another termination of this face needn't have one. Such a field tilts a slab's levels, and makes its energy depend on its thickness. So its figures are unreliable, and none is given as a value."], "on_the_method": {"known_error": "None applies, since it gives no value."}}, "run_times": {"this_property": ["The learned potential PET-OMat, first guess at the structure, which DFT may not use (12 atoms): 10 s on 4 vCPUs (Intel Xeon).", "The learned potential PET-OMat, screening and relaxations of candidate slabs, 6 runs (at most 128 atoms): from 67 s (1 face) to 5.7 min (14 faces) on 16 vCPUs (AMD EPYC), summing to 12 min.", "r²SCAN+rVV10 single point, 37 runs: from 9 s (24 atoms, 24 k-points) to 4.2 min (72 atoms, 35 k-points, cell with vacuum) on 16 vCPUs, summing to 45 min.", "r²SCAN+rVV10 single point, 9 runs: from 17 s (12 atoms, 45 k-points) to 45 s (24 atoms, 30 k-points) on 4 vCPUs, summing to 3.5 min.", "r²SCAN+rVV10 relaxation in a fixed cell, 4 runs (9 k-points, cell with vacuum): from 26 s (24 atoms, 6 steps) to 61 s (36 atoms, 10 steps) on 16 vCPUs (AMD EPYC), summing to 2.5 min.", "r²SCAN+rVV10 single point with band energies, 2 runs (36 atoms, 9 k-points, bands at 20 k-points, cell with vacuum): 42 to 43 s each on 16 vCPUs (AMD EPYC).", "r²SCAN+rVV10 single point with band energies, 2 runs (12 atoms, bands at 1 k-point): 13 s (3×3×3 k-mesh) and 15 s (36 k-points) on 4 vCPUs (AMD EPYC).", "HSE06 single point, 3 runs: from 23 s (12 atoms, 36 k-points) to 36 s (24 atoms, 4 k-points, cell with vacuum) on 16 vCPUs (AMD EPYC), summing to 89 s.", "Together these used 17 vCPU-hours.", "These runs were for 13 cuts of its faces together."]}}